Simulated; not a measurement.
{"formula": "Mg3SeO6", "space_group": "R-3", "property": "band gap", "method": {"name": "HSE06, without phonons or spin–orbit coupling, but for the values that name the coupling", "program": "dft"}, "notes": ["Coordinates of k are in the reciprocal axes of the conventional cell."], "structure": {"cell": {"a": 8.381, "c": 10.038}, "sites": [["Mg", "18f", 0.0419, 0.2658, 0.2085], ["Se", "3a", 0, 0, 0], ["Se", "3b", 0, 0, 0.5], ["O", "18f", 0.0279, 0.1825, 0.8913], ["O", "18f", 0.0297, 0.1934, 0.4023]], "relaxed_in": "r²SCAN", "starting_structure": "a calculated one from the Alexandria database"}, "values": {"band_gap_eV": 4.61, "gap_type": "indirect", "valence_top_at": "zone-boundary point k = (0.5, 0.5, 0)", "conduction_bottom_at": "Γ", "least_direct_gap_eV": 4.89, "least_direct_gap_at": "Γ", "band_gap_with_spin_orbit_eV": 4.61}, "ground_state": {"method": "r²SCAN", "program": "dft", "energy_above_hull_meV_per_atom": 14, "band_gap_eV": 3.35, "magnetic_order": "none"}, "notes_on_the_results": {"notes": ["Spin–orbit coupling doesn't change the gap in r²SCAN on this structure, and so is taken not to change HSE06's."], "on_the_method": {"known_error": "In our tests on crystals other than halides to which it gave 4 to 6 eV, HSE06 missed 14 measured band gaps by 0.4 eV on average, nearly always too narrow, and 28 edges of absorption by as much, either way."}}, "run_times": {"this_property": ["HSE06 single point (20 atoms, 32 k-points): 13 s on 16 vCPUs (AMD EPYC).", "r²SCAN+SOC single point with band energies (20 atoms, 54 k-points, with a search for the band edges over many further k-points): 14 s on 16 vCPUs (AMD EPYC).", "Together these used 7.2 vCPU-minutes.", "Of these, the runs added for a study of the band edges with spin–orbit coupling (methods run: r²SCAN+SOC) used 3.7 vCPU-minutes.", "A calculation may also rest on runs that weren't added for it."]}}